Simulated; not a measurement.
{"formula": "Pt2Ge", "space_group": "P-62m", "property": "relaxed structure and ground state", "method": {"name": "vdW-DF-cx", "program": "VASP 6.6.1", "in_general": "The crystal is relaxed with density functional theory in VASP, a plane-wave PAW code, using vdW-DF-cx, a nonlocal van der Waals functional, with spin. DFT starts from a learned potential's guess (PET-MAD or PET-OMat) where that lies near the starting structure, and from the starting structure too where the guess goes far. A few collinear magnetic orders are tried wherever a moment survives, and the relaxation keeps the starting symmetry unless such an order lowers it. All this is at 0 K, for perfectly ordered crystals, without zero-point energy, spin–orbit coupling or a Hubbard U. VASP gives the energies, forces and stresses, and our own optimiser moves the atoms and the cell, with the stress corrected for the finite cutoff."}, "values": {"volume_Å3_per_atom": 15.31, "density_g_per_cm3": 16.74, "formation_energy_eV_per_atom": -0.363, "band_gap_eV": 0.0, "magnetic_order": "none"}, "structure": {"cell": {"a": 6.765, "c": 3.476}, "sites": [["Pt", "3f", 0.3784, 0, 0], ["Pt", "3g", 0.7161, 0, 0.5], ["Ge", "1a", 0, 0, 0], ["Ge", "2d", "1/3", "2/3", 0.5]], "relaxed_in": "vdW-DF-cx", "starting_structure": "a calculated one from the Materials Project", "before_relaxation": {"space_group": "P-62m", "cell": {"a": 6.744, "c": 3.541}, "sites": [["Pt", "3f", 0.3782, 0, 0], ["Pt", "3g", 0.7169, 0, 0.5], ["Ge", "1a", 0, 0, 0], ["Ge", "2d", "1/3", "2/3", 0.5]]}}, "notes_on_the_results": {"notes": ["Relaxed Pt₂Ge: space group P-62m, 9 atoms in the primitive cell, 15.31 Å³ per atom, 16.74 g/cm³", "Neighbours: Pt1 has 5 Ge (1 at 2.56 and 4 at 2.74 Å) and 6 Pt (2 at 2.87 and 4 at 2.89 Å). Pt2 has 4 Ge (2 at 2.44 and 2 at 2.59 Å) and 6 Pt (2 at 2.87 and 4 at 2.89 Å). Ge1 has 9 Pt (3 at 2.56 and 6 at 2.59 Å) [tricapped trigonal prism]. Ge2 has 9 Pt (3 at 2.44 and 6 at 2.74 Å). The shortest Ge–Ge distance is 3.48 Å.", "Formation energy: −0.363 eV per atom, from fcc Pt (space group Fm-3m) and Ge (space group Fd-3m).", "Magnetism: no moments. No lower state came from starting with parallel spins.", "Band gap (vdW-DF-cx): none, so it is a metal. Its electrons could fill whole bands, but these overlap the next by at least 1.34 eV. The density of states at the Fermi level, averaged over about 0.1 eV, is 0.19 per eV per atom."]}, "run_times": {"this_calculation": ["VASP, vdW-DF-cx single point, 4 runs (9 atoms): from 51 s (45 k-points, spin-polarised, light settings) to 2.1 min (225 k-points, light settings) on 16 vCPUs, summing to 6.3 min.", "The learned potential PET-OMat, finite-difference Hessian to precondition DFT's relaxation, 2 runs (9 atoms): 8 to 11 s each on 4 vCPUs (AMD EPYC).", "VASP, vdW-DF-cx relaxation, 2 runs (9 atoms): 3.8 min (432 k-points, 3 steps) and 4.6 min (200 k-points, 4 steps) on 16 vCPUs.", "VASP, vdW-DF-cx single point with band energies (9 atoms, 396 k-points, bands at 98 k-points): 3.6 min on 16 vCPUs (AMD EPYC).", "Together these used 4.9 vCPU-hours."]}}